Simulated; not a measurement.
{"formula": "Fe3(P2O7)2", "space_group": "P2_1/c", "property": "electric field gradients and quadrupole couplings", "method": {"name": "r²SCAN+U (U = 2.5 eV on Fe)", "program": "dft", "known_error": "In our tests on 74 crystals, none a known magnet or with a U, 83 quadrupole couplings lay typically 10% from the measured ones, but small ones can be far off, and in four salts with nearly degenerate d orbitals Fe's Mössbauer splittings were mostly 1.6 to 3 times too large."}, "notes": ["The gradients are for atoms at rest. Vzz is the tensor's principal value of largest size. A coupling is the size of eQVzz/h, for the isotope's tabulated quadrupole moment Q (Stone, IAEA, INDC(NDS)-0833, 2021). A site's number counts its element's sites in the structure's order.", "The gradients are those of the magnetic state, whose order, uneven filling of the orbitals or slight distortion can give a site a gradient or an asymmetry that the structure's symmetry forbids. Where it makes a site's atoms differ, the largest is given. An NQR line leaves out the hyperfine field of that order, which would split it.", "The remaining notes are on the crystal's structure and ground state.", "In our tests on oxides, the gap in r²SCAN with a U missed measured ones by 0.5 eV on average, and was about as often too wide as too narrow.", "r²SCAN+U can choose the wrong magnetic order, or give one to a crystal that really has none."], "caution": "Some of these results are doubtful; see the notes after them.", "values": {"sites": {"Fe1": {"Vzz_1e21_V_per_m2": 13.3, "asymmetry": 0.35}, "Fe2": {"Vzz_1e21_V_per_m2": 5.44, "asymmetry": 0.09}, "P1": {"Vzz_1e21_V_per_m2": 4.96, "asymmetry": 0.81}, "P2": {"Vzz_1e21_V_per_m2": 5.86, "asymmetry": 0.44}, "O1": {"Vzz_1e21_V_per_m2": 9.99, "asymmetry": 0.52, "Vzz_axis": "towards a neighbouring P", "isotope": "17O", "quadrupole_coupling_size_MHz": 6.18, "highest_NQR_line_MHz": 1.77}, "O2": {"Vzz_1e21_V_per_m2": -9.02, "asymmetry": 0.94, "Vzz_axis": "at 84° to its shortest bond (to P)", "isotope": "17O", "quadrupole_coupling_size_MHz": 5.58, "highest_NQR_line_MHz": 1.49}, "O3": {"Vzz_1e21_V_per_m2": 9.03, "asymmetry": 0.41, "Vzz_axis": "towards a neighbouring P", "isotope": "17O", "quadrupole_coupling_size_MHz": 5.59, "highest_NQR_line_MHz": 1.63}, "O4": {"Vzz_1e21_V_per_m2": 10.0, "asymmetry": 0.5, "Vzz_axis": "towards a neighbouring P", "isotope": "17O", "quadrupole_coupling_size_MHz": 6.19, "highest_NQR_line_MHz": 1.78}, "O5": {"Vzz_1e21_V_per_m2": 13.7, "asymmetry": 0.44, "Vzz_axis": "at 23° to its shortest bond (to P)", "isotope": "17O", "quadrupole_coupling_size_MHz": 8.51, "highest_NQR_line_MHz": 2.47}, "O6": {"Vzz_1e21_V_per_m2": 9.29, "asymmetry": 0.55, "Vzz_axis": "at 14° to its shortest bond (to P)", "isotope": "17O", "quadrupole_coupling_size_MHz": 5.75, "highest_NQR_line_MHz": 1.64}, "O7": {"Vzz_1e21_V_per_m2": 9.69, "asymmetry": 0.18, "Vzz_axis": "at 16° to its shortest bond (to P)", "isotope": "17O", "quadrupole_coupling_size_MHz": 6.0, "highest_NQR_line_MHz": 1.79}}}, "structure": {"cell": {"a": 7.198, "b": 7.792, "c": 9.363, "beta": 110.41}, "sites": [["Fe", "2a", 0, 0, 0], ["Fe", "4e", 0.1961, 0.1311, 0.533], ["P", "4e", 0.1175, 0.7111, 0.8038], ["P", "4e", 0.4049, 0.0542, 0.2948], ["O", "4e", 0.0115, 0.2184, 0.8652], ["O", "4e", 0.0382, 0.5767, 0.8915], ["O", "4e", 0.1532, 0.6224, 0.3867], ["O", "4e", 0.2767, 0.1369, 0.1431], ["O", "4e", 0.3188, 0.6353, 0.7967], ["O", "4e", 0.3808, 0.1517, 0.4268], ["O", "4e", 0.381, 0.5206, 0.1871]], "relaxed_in": "r²SCAN+U (U = 2.5 eV on Fe)", "starting_structure": "a calculated one from the Materials Project"}, "ground_state": {"method": "r²SCAN+U", "program": "dft", "energy_above_hull_meV_per_atom": 22, "magnetic_order": "antiferromagnetic"}, "notes_on_the_results": {"notes": ["By Löwdin's projections, O1's p orbital along the axis of Vzz holds 1.58 electrons, and the two across it 1.80 each on average; O4's p orbital along the axis of Vzz holds 1.57 electrons, and the two across it 1.80 each on average; O5's p orbital along the axis of Vzz holds 1.48 electrons, and the two across it 1.81 each on average. These counts move charge from anions to cations, so they compare only between sites with like neighbours, and to about 0.03 electron. In our tests such counts followed large changes of a gradient, but not always those of about 10%.", "Where the asymmetry is near 1, Vzz's sign and axis say little.", "The remaining notes are on the crystal's structure and ground state.", "The crystal lies 22 meV per atom above another structure of this formula, one from the Materials Project in space group Pnma.", "The electrons with a U may settle in several states, and this is the lowest that a search found in this cell."]}, "run_times": {"this_property": ["r²SCAN+U single point with electric field gradients (84 atoms, 48 k-points, spin-polarised): 5.5 min on 16 vCPUs (AMD EPYC).", "r²SCAN+U single point (84 atoms, 48 k-points, spin-polarised): 8.3 min on 16 vCPUs (AMD EPYC).", "Together these used 3.7 vCPU-hours."]}}